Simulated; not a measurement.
{"formula": "Sr2YZrO6", "space_group": "P2_1/c", "property": "a calculation that gave no result", "of": {"calculation": "the phonons' Boltzmann equation", "settings": {"functional": "r2SCAN", "temperature": 300, "grain": 100}}, "method": {"name": "the phonons' Boltzmann equation, for the crystal as relaxed in r²SCAN", "program": "dft"}, "notes": ["The remaining notes are on the crystal's structure and ground state.", "r²SCAN can give a metal moments that are too large, or that the real one lacks, and can choose the wrong order."], "caution": "The crystal's structure or ground state is in some doubt; see the notes after the results.", "structure": {"cell": {"a": 5.877, "b": 6.015, "c": 10.232, "beta": 125.09}, "sites": [["Sr", "4e", 0.2622, 0.0441, 0.7482], ["Y", "2a", 0, 0, 0], ["Zr", "2d", 0.5, 0, 0.5], ["O", "4e", 0.1642, 0.0343, 0.2593], ["O", "4e", 0.2645, 0.7012, 0.0482], ["O", "4e", 0.3548, 0.2195, 0.0534]], "relaxed_in": "r²SCAN", "starting_structure": "a calculated one from the Alexandria database"}, "ground_state": {"method": "r²SCAN", "program": "dft", "energy_above_hull_meV_per_atom": 108, "magnetic_order": "ferromagnetic"}, "notes_on_the_results": {"notes": ["The conductivity isn't settled, since in 2 of the first 2 pairs of displaced supercells the electrons settled with other magnetic moments than the crystal's at rest. The supercells have other k-points and another smearing than the ground state, which can change a metal's moments too.", "The remaining notes are on the crystal's structure and ground state.", "The crystal's carriers and moments are those of holes in its anions' p bands. A functional without exact exchange spreads such holes too far, and so can a hybrid on the same symmetric structure. A real crystal would probably trap them, on single anions or in bonds between two, and not be a magnetic metal."]}, "run_times": {"this_calculation": ["Drawing of randomly displaced supercells: 2 s on 4 vCPUs (AMD EPYC).", "r²SCAN single point, 4 runs (spin-polarised): from 54 s to 3.8 min (both of those: 60 atoms, 18 k-points) on 16 vCPUs (Intel Xeon), summing to 10 min.", "Together these used 2.7 vCPU-hours."]}}